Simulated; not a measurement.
{"formula": "Ti4RhC2S", "space_group": "P-6m2", "property": "Bader charges", "method": {"name": "r²SCAN, with Bader's analysis of the density", "program": "our DFT code", "known_error": "In our tests on over 100 crystals, our DFT code's and VASP's mean charges of an element differed by 0.01 e in the median, and by about 0.3 e at most, in perchlorates, where our DFT code's match a calculation with all the electrons."}, "notes": ["Sites are numbered by element in the order of the structure's list, and are given only where an element's atoms differ by 0.05 e or more.", "A Bader charge is not an oxidation state: in a salt it's usually smaller, and in an alloy it also counts how the atoms share the space.", "Our own script averages the atoms' charges, and gives any maximum of the density on a bond between two like atoms of a non-metal or metalloid to those atoms.", "Electrons between the atoms, as in an electride, count as an atom's unless the density has a maximum there."], "structure": {"cell": {"a": 3.105, "c": 12.029}, "sites": [["Ti", "2g", 0, 0, 0.358], ["Ti", "2h", "1/3", "2/3", 0.1647], ["Rh", "1a", 0, 0, 0], ["C", "2i", "2/3", "1/3", 0.2611], ["S", "1d", "1/3", "2/3", 0.5]], "relaxed_in": "r²SCAN", "starting_structure": "a calculated one from the Open Quantum Materials Database"}, "values": {"mean_charges_e": {"Ti": 1.62, "Rh": -1.17, "C": -2.01, "S": -1.29}, "charges_of_unlike_sites_e": {"Ti1": 1.65, "Ti2": 1.59}, "mean_basin_volumes_Å3": {"Ti": 8.8, "Rh": 21.3, "C": 13.1, "S": 18.1}}, "ground_state": {"method": "r²SCAN", "program": "our DFT code", "energy_above_hull_meV_per_atom": 84, "magnetic_order": "none"}, "run_times": {"this_property": ["Our DFT code, r²SCAN single point with Bader charges (8 atoms, 1,024 k-points): 21 s on 4 vCPUs (AMD EPYC)."]}}